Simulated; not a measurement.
{"formula": "LaZnFeSnO6", "space_group": "Pc", "property": "Mössbauer parameters", "of": {"nucleus": "119Sn"}, "method": {"name": "r²SCAN", "program": "dft", "known_error": "In our tests its isomer shifts missed 27 measured ones by 0.12 mm/s on average, and its splittings were typically a quarter off, and too large for tin(II)."}, "notes": ["Those differ slightly, which adds to the error of any difference between the runs, and can by itself fail a check.", "The parameters are for atoms at rest. Velocities are for the γ ray of 23.87 keV. They are calculated without the U, on the structure and in the magnetic order that r²SCAN+U gave. The splitting has the sign of eQVzz, for the excited level's tabulated quadrupole moment Q of −132 mb (Stone, IAEA, INDC(NDS)-0833, 2021).", "The hyperfine field rests on the calculated magnetic order, leaves out its orbital and dipolar parts, and isn't given as a value. At Sb in Pd₂MnSb it was 15% too large (Phys. Rev. C 13, OSTI 7362589).", "The isomer shift is against CaSnO₃ or SnO₂, from the density at the nucleus by a straight line that is fitted to the measured shifts of 27 sites. How well it ranks similar crystals hasn't been tested.", "Spin–orbit coupling is left out, which can move the gradients at and beside Sn. In our tests it moved some heavy elements' by next to nothing, and Bi's in Bi₂Se₃ by over half.", "The gradients are those of the magnetic state, whose order, uneven filling of the orbitals or slight distortion can give a site a gradient or an asymmetry that the structure's symmetry forbids.", "The remaining notes are on the crystal's structure and ground state.", "In our tests on oxides, the gap in r²SCAN with a U missed measured ones by 0.5 eV on average, and was about as often too wide as too narrow.", "r²SCAN+U can choose the wrong magnetic order, or give one to a crystal that really has none."], "values": {"sites": {"Sn": {"isomer_shift_mm_per_s": 0.2, "quadrupole_splitting_mm_per_s": 0.43, "Vzz_1e21_V_per_m2": -5.17, "asymmetry": 0.26, "Vzz_axis": "towards a neighbouring O", "contact_hyperfine_field_T": null}}}, "structure": {"cell": {"a": 5.435, "b": 5.812, "c": 9.509, "beta": 124.7}, "sites": [["La", "2a", 0, 0.1948, 0], ["Zn", "2a", 0.4967, 0.1426, 0.4953], ["Fe", "2a", 0.7396, 0.2781, 0.2526], ["Sn", "2a", 0.2272, 0.2753, 0.7436], ["O", "2a", 0.0845, 0.0501, 0.3012], ["O", "2a", 0.3831, 0.4354, 0.2058], ["O", "2a", 0.4734, 0.0683, 0.6909], ["O", "2a", 0.5629, 0.2318, 0.0017], ["O", "2a", 0.8482, 0.2219, 0.4964], ["O", "2a", 0.9741, 0.455, 0.7988]], "relaxed_in": "r²SCAN+U (U = 2.5 eV on Fe)", "starting_structure": "a calculated one from the Alexandria database"}, "ground_state": {"method": "r²SCAN+U", "program": "dft", "energy_above_hull_meV_per_atom": 120, "magnetic_order": "antiferromagnetic"}, "notes_on_the_results": {"notes": ["At Sn the calculation gives a contact hyperfine field of size 4.2 T.", "By Löwdin's projections, Sn's valence shell holds 0.82 s and 1.53 p electrons, of which the p orbital along the axis of Vzz holds 0.51 electrons, and the two across it 0.51 each on average. These counts move charge from anions to cations, so they compare only between sites with like neighbours, and to about 0.03 electron. In our tests an imbalance of under 0.2 electron followed the gradient poorly. In a few test crystals an s electron was worth about +3.6 mm/s of shift, and a p electron −0.4."]}, "run_times": {"this_property": ["r²SCAN single point, 2 runs (40 atoms, spin-polarised): 19 s (3×3×3 k-mesh) and 55 s (100 k-points) on 16 vCPUs (AMD EPYC).", "r²SCAN single point with electric field gradients (40 atoms, 100 k-points, spin-polarised): 1.7 min on 16 vCPUs (AMD EPYC).", "r²SCAN single point (40 atoms, 100 k-points, spin-polarised): 98 s on 16 vCPUs (AMD EPYC).", "Together these used 74 vCPU-minutes."]}}